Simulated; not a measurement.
{"formula": "CsIBr4", "space_group": "C2/c", "property": "Bader charges", "method": {"name": "r²SCAN+rVV10, with Bader's analysis of the density", "program": "our DFT code", "known_error": "In our tests on over 100 crystals, our DFT code's and VASP's mean charges of an element differed by 0.01 e in the median, and by about 0.3 e at most, in perchlorates, where our DFT code's match a calculation with all the electrons."}, "notes": ["A Bader charge is not an oxidation state: in a salt it's usually smaller, and in an alloy it also counts how the atoms share the space.", "Our own script averages the atoms' charges, and gives any maximum of the density on a bond between two like atoms of a non-metal or metalloid to those atoms.", "The values leave out spin–orbit coupling.", "The remaining notes are on the crystal's structure and ground state.", "The gap of a halide in r²SCAN+rVV10 is typically 25 to 35% too narrow, by our tests."], "values": {"mean_charges_e": {"Cs": 0.86, "I": 0.81, "Br": -0.42}, "mean_basin_volumes_Å3": {"Cs": 38.4, "I": 31.4, "Br": 38.5}}, "structure": {"cell": {"a": 13.093, "b": 6.19, "c": 11.167, "beta": 96.54}, "sites": [["Cs", "4e", 0, 0.2526, 0.25], ["I", "4c", 0.25, 0.25, 0], ["Br", "8f", 0.048, 0.2451, 0.9227], ["Br", "8f", 0.2234, 0.0827, 0.6505]], "relaxed_in": "r²SCAN+rVV10", "starting_structure": "a calculated one from the Alexandria database"}, "ground_state": {"method": "r²SCAN+rVV10", "program": "our DFT code", "energy_above_hull_meV_per_atom": 0, "magnetic_order": "none"}, "run_times": {"this_property": ["Our DFT code, r²SCAN+rVV10 single point with Bader charges (12 atoms, 96 k-points): 14 s on 16 vCPUs (Intel Xeon)."]}}